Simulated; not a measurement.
{"formula": "Sn3B3O7F", "space_group": "Pna2_1", "property": "refractive index and optical absorption", "method": {"name": "r²SCAN by independent particles, moved to HSE06's gap, without excitons, local fields, phonons or spin–orbit coupling", "program": "dft", "known_error": "In our tests on 54 crystals with direct gaps over 1.2 eV, it missed the refractive index measured below the gap by 3% on average, while Abbe numbers were about a quarter too high, and absorption near the edge was often only half the measured."}, "notes": ["The remaining notes are on the crystal's structure and ground state.", "The gap in r²SCAN is typically 20 to 30% too narrow, by our tests."], "values": {"refractive_index_at_long_wavelengths": 1.83, "electronic_permittivity": 3.36, "refractive_index_at_589_nm": 1.89, "refractive_index_at_589_nm_by_polarisation": {"along a": 1.86, "along b": 1.88, "along c": 1.91}, "birefringence_at_long_wavelengths": 0.045, "birefringence_at_589_nm": 0.049, "abbe_number": 21, "onset_of_direct_absorption_at_1_per_μm_eV": 4.2, "onset_above_band_gap_eV": 0.15, "onset_of_direct_absorption_at_10_per_μm_eV": 4.47, "direct_absorption_at_589_nm_per_μm": 0, "efficiency_of_an_ideal_solar_cell_0.5_μm_thick_by_direct_absorption_percent": 0.0}, "structure": {"cell": {"a": 9.305, "b": 7.734, "c": 12.263}, "sites": [["Sn", "4a", 0.0161, 0.1741, 0.0193], ["Sn", "4a", -0.0155, 0.3715, 0.5], ["Sn", "4a", 0.2212, 0.3985, 0.2487], ["B", "4a", 0.17, 0.4239, 0.8203], ["B", "4a", 0.2215, 0.7667, 0.1723], ["B", "4a", 0.2065, 0.5718, 0.6402], ["O", "4a", 0.0755, 0.5901, 0.5752], ["O", "4a", 0.1206, 0.4208, 0.924], ["O", "4a", 0.1646, 0.6133, 0.1369], ["O", "4a", 0.1691, 0.5701, 0.7581], ["O", "4a", 0.1961, 0.2182, 0.1215], ["O", "4a", 0.2236, 0.9084, 0.1074], ["O", "4a", 0.221, 0.2695, 0.7763], ["F", "4a", 0.0743, 0.9268, 0.684]], "relaxed_in": "r²SCAN", "starting_structure": "a calculated one from the Open Quantum Materials Database"}, "ground_state": {"method": "r²SCAN", "program": "dft", "energy_above_hull_meV_per_atom": 0, "magnetic_order": "none"}, "notes_on_the_results": {"notes": ["Every transition is moved up by 0.60 eV, which makes the least direct gap 4.07 eV, as in HSE06. That is also its band gap, to within 0.02 eV.", "The transition across r²SCAN's least direct gap, at Γ, is weak: its Kane energy 2|p|²/m is 0.11 eV, as a mean over polarisations (0.34 along a, 0.00 along b and 0.00 along c). The first transition at that point whose mean Kane energy is 1 eV or more lies 0.59 eV higher.", "Some polarisation reaches 1 per μm at 4.11 eV, and at 4.24 eV all of them do, a spread of 0.13 eV. By axis, it is first reached at 4.11 eV along a, 4.24 eV along b and 4.21 eV along c.", "Up to 11 eV, the mean ε₂, smoothed by 0.1 eV, has peaks of 4.1 at 5.9 eV and 2.6 at 9.1 eV.", "The onsets share the error of HSE06's gap. In our tests on crystals other than halides to which it gave 4 to 6 eV, HSE06 missed 14 measured band gaps by 0.4 eV on average, nearly always too narrow, and 28 edges of absorption by as much, either way."]}, "run_times": {"this_property": ["HSE06 single point with band energies (56 atoms, 8 k-points, bands at 5 k-points): 75 s on 32 vCPUs (AMD EPYC).", "r²SCAN single point with independent-particle optics (56 atoms, 24 k-points, 381 bands, k·p interpolation between the k-points): 84 s on 16 vCPUs (AMD EPYC).", "r²SCAN single point with independent-particle optics (56 atoms, 24 k-points, 1 k-point for the optics, 91 empty bands): 56 s on 16 vCPUs (AMD EPYC).", "Together these used 77 vCPU-minutes."]}}